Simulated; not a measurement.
{"formula": "Ti2NbC2", "space_group": "C2/c", "property": "relaxed structure and formation energy", "method": {"name": "r²SCAN", "program": "dft", "known_error": "On alloys and other crystals with few anions or none in our tests, it missed measured formation enthalpies by 0.05 eV per atom and volumes by 1.5% on average. Its competing phases and elements may have used any of our builds. Put on one zero, their energies agreed within 0.13 meV per atom in nine of ten, but about one magnetic run in fifty ended in another state."}, "notes": ["A learned potential took the relaxation's first steps, and DFT finished it. No distortion of lower symmetry was looked for, except any that an order of spins or orbitals brings, so the crystal may be unstable against one.", "The hull is built from a list of measured and predicted phases of these elements, in the same method. Most of those were relaxed by a learned potential and then loosely by DFT, which in a few left the potential's cell as it was.", "In our tests the cohesive energies of 22 transition metals missed by 0.4 eV per atom on average, and a compound carries its elements' errors in proportion.", "The states at the Fermi level are averaged over about 0.1 eV.", "A label such as Ti1 counts that element's sites, in the structure's order.", "The formation energy is relative to ω-Ti (lower in r²SCAN than its usual form), bcc Nb and graphite.", "Our list of phases has no other structure of this formula, so none was compared."], "structure": {"cell": {"a": 5.342, "b": 9.266, "c": 5.353, "beta": 108.85}, "sites": [["Ti", "4e", 0, 0.0681, 0.25], ["Ti", "4e", 0, 0.7514, 0.25], ["Nb", "4e", 0, 0.4311, 0.25], ["C", "8f", 0.2462, 0.0863, 0.0016]], "relaxed_in": "r²SCAN", "before_relaxation": {"source": "a calculated one from the Alexandria database", "space_group": "C2/c", "cell": {"a": 5.369, "b": 9.263, "c": 5.382, "beta": 108.96}, "sites": [["Ti", "4e", 0, 0.0687, 0.25], ["Ti", "4e", 0, 0.7514, 0.25], ["Nb", "4e", 0, 0.4301, 0.25], ["C", "8f", 0.2454, 0.0864, 0.0016]]}}, "values": {"formation_energy_eV_per_atom": -0.778, "energy_above_hull_meV_per_atom": 62, "cohesive_energy_eV_per_atom": 6.98, "band_gap_eV": 0.0, "states_at_fermi_level_per_eV_per_atom": 0.45, "unenhanced_sommerfeld_coefficient_mJ_per_K2_per_mol_of_atoms": 1.05, "density_g_per_cm3": 5.63, "volume_Å3_per_atom": 12.54, "magnetic_order": "none", "dimensions_of_bonding": 3, "is_polar": false, "nearest_neighbours_Å": {"Ti–C": 2.11, "Nb–C": 2.12}, "neighbours": {"Ti1": "4 C (2 at 2.11 and 2 at 2.16 Å), 7 Ti at 2.93 to 3.17 Å and 5 Nb (2 at 2.96, 2 at 3.11 and 1 at 3.36 Å)", "Ti2": "4 C (2 at 2.16 and 2 at 2.19 Å), 7 Ti at 2.93 to 3.17 Å and 5 Nb (1 at 2.97, 2 at 3.15 and 2 at 3.17 Å)", "Nb": "4 C (2 at 2.12 and 2 at 2.20 Å), 10 Ti at 2.96 to 3.36 Å and 2 Nb at 2.97 Å", "C": "4 Ti (1 at 2.11, 2 at 2.16 and 1 at 2.19 Å) and 2 Nb at 2.12 and 2.20 Å"}, "lowest_mixture_of_other_formulas": [{"formula": "Ti6C5", "space_group": "C2/m", "share_of_atoms": 0.733, "formation_energy_eV_per_atom": -0.984, "structure_is_from": "Alexandria"}, {"formula": "Nb2C", "space_group": "Pnma", "share_of_atoms": 0.2, "formation_energy_eV_per_atom": -0.591, "structure_is_from": "the Materials Project"}, {"formula": "Nb", "share_of_atoms": 0.067}], "energy_above_that_mixture_meV_per_atom": 62}, "notes_on_the_results": {"notes": ["Through its 4 C, Ti1 shares edges with 3 Ti and 2 Nb, and corners with 6 Ti (Ti–C–Ti 94 to 178°) and 4 Nb. Through its 4 C, Ti2 shares edges with 3 Ti and 1 Nb, and corners with 6 Ti (Ti–C–Ti 94 to 178°) and 6 Nb. Through its 4 C, Nb shares edges with 3 Ti and 2 Nb, and corners with 10 Ti.", "No lower state came from starting with parallel or opposed spins."]}, "run_times": {"relaxation_and_ground_state": ["The learned potential PET-MAD, first guess at the structure, which DFT may not use (10 atoms): 9 s on 4 vCPUs (Intel Xeon).", "r²SCAN single point, 12 runs: from 7 s (10 atoms, 294 k-points, light settings) to 60 s (10 atoms, 294 k-points, spin-polarised, light settings) on 4 vCPUs, summing to 5.0 min.", "r²SCAN relaxation (10 atoms, 288 k-points, 6 steps): 15 s on 4 vCPUs (AMD EPYC 9R45).", "r²SCAN single point with band energies (10 atoms, 360 k-points, bands at 476 k-points): 24 s on 4 vCPUs (AMD EPYC 9R45).", "Together these used 23 vCPU-minutes."]}}